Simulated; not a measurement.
{"material": "amorphous Zr₇₅Ba₂₅ oxide", "nominal_atomic_percent": {"Ba": 9.09, "O": 63.64, "Zr": 27.27}, "how_its_cells_were_made": "The learned potential PET-MAD-S 1.6 cooled 6 melts of about 99 atoms (starting temperature 3700 to 4500 K) at 82 to 98 K/ps, with its pressure corrected to DFT's, to 45% of their starting temperature, and then to 300 K in a few ps. VASP, in r²SCAN+rVV10 without spin, then relaxed each glass's atoms and volume at 0 K. Springs kept the hot anions from pairing. So fast a quench leaves more disorder than a real glass has, and the composition may really crystallise or unmix.", "cell": "Number 5 of 6. One cell's values scatter about the glass's.", "atoms_in_the_cell": {"Ba": 9, "O": 63, "Zr": 27}, "structure": {"method": "A learned potential's quench, last relaxed in r²SCAN+rVV10 by our DFT code.", "cubic_cell_side_angstrom": 11.43, "positions_angstrom": {"Ba": [[10.83, 0.83, 1.52], [9.88, 7.67, 9.65], [6.74, 0.94, 6.48], [6.29, 1.3, 2.19], [9.05, 5.88, 2.96], [6.01, 6.36, 9.98], [11.38, 3.19, 6.43], [5.36, 5.39, 2.38], [0.11, 4.84, 11.13]], "O": [[8.77, 10.74, 5.37], [9.34, 2.78, 9.5], [2.23, 6.85, 7.32], [3.39, 5.23, 3.93], [8.5, 10.8, 2.52], [3.64, 3.23, 9.18], [8.17, 8.69, 7.51], [1.65, 3.7, 2.86], [8.21, 11.22, 8.3], [4.57, 10.67, 3.06], [3.2, 6.6, 9.69], [6.46, 9.46, 5.22], [0.75, 7.58, 11.05], [2.1, 9.84, 7.82], [2.37, 9.9, 4.54], [3.58, 9.66, 0.93], [7.47, 3.94, 2.08], [1.62, 7.11, 4.58], [5.53, 8.4, 8.27], [6.41, 3.78, 8.75], [5.49, 4.28, 11.43], [1.68, 2.91, 11.4], [4.87, 7.42, 0.65], [5.09, 3.0, 5.68], [1.11, 3.99, 8.78], [6.11, 10.45, 0.66], [9.58, 8.4, 0.71], [4.15, 11.27, 6.16], [10.27, 0.91, 7.43], [11.34, 6.31, 2.01], [0.39, 9.95, 2.9], [0.89, 10.08, 0.4], [0.24, 10.6, 5.82], [1.99, 8.02, 2.05], [2.66, 5.7, 1.03], [4.49, 8.02, 3.56], [8.42, 5.21, 10.44], [7.26, 8.47, 2.35], [2.08, 1.71, 5.06], [10.21, 5.37, 5.13], [0.21, 0.88, 10.11], [2.72, 0.34, 9.98], [10.66, 8.3, 6.39], [9.98, 3.22, 0.93], [2.6, 4.48, 6.26], [5.64, 6.0, 5.33], [4.36, 1.48, 0.27], [4.29, 2.82, 2.9], [7.49, 6.05, 7.36], [1.59, 1.36, 7.67], [7.09, 2.01, 11.15], [10.14, 8.36, 3.64], [3.13, 9.2, 10.06], [2.03, 0.76, 2.06], [10.04, 5.49, 8.0], [4.23, 8.17, 6.23], [7.53, 8.7, 10.43], [8.06, 7.39, 5.04], [10.77, 10.06, 8.95], [7.91, 3.45, 6.69], [9.11, 11.24, 11.13], [5.54, 11.15, 9.31], [4.65, 5.59, 7.62]], "Zr": [[2.1, 0.04, 6.3], [9.91, 10.36, 6.98], [2.74, 2.52, 1.58], [4.45, 9.76, 4.86], [8.2, 3.59, 0.29], [2.8, 5.04, 8.33], [11.4, 8.38, 1.45], [8.5, 4.27, 8.5], [1.73, 5.85, 2.76], [3.34, 6.42, 5.56], [5.39, 2.79, 10.3], [0.43, 8.85, 4.75], [2.35, 10.27, 2.44], [2.82, 7.62, 0.12], [9.73, 0.8, 9.4], [6.08, 4.46, 6.66], [6.98, 9.72, 8.89], [5.29, 8.88, 1.96], [8.34, 9.33, 4.0], [3.3, 3.21, 4.69], [4.36, 10.97, 10.88], [6.45, 7.66, 6.36], [3.35, 8.31, 8.21], [9.49, 6.63, 6.35], [8.14, 9.84, 0.73], [1.87, 2.17, 9.49], [1.17, 10.41, 9.85]]}}, "density": {"method": "The volume that VASP's r²SCAN+rVV10 gave after the learned potential's quench.", "known_error": "It was 4% from the measured density (root mean square) in 45 oxide glasses and dense films.", "g_per_cm3": 5.23}, "thermal_conductivity": {"method": "Calculated by the harmonic theory of Allen and Feldman, in r²SCAN+rVV10 without spin, by our plane-wave PAW DFT code. That relaxed the cell's atoms again at its volume, to 0.003 eV/Å, and found its force constants by perturbation theory, at 500 eV and Γ. They were interpolated to 4×4×4 wavevectors, with the long-ranged forces of the Born charges. A mode's diffusivity sums its couplings to the others by the heat flux, and we gave that sum's delta function a Gaussian's standard deviation of 1 meV, which is four spacings of the lower half of the modes. The modes have Bose–Einstein statistics, and the structure is frozen at every temperature. Anharmonicity, the long free paths of sound waves, any electrons' heat and a film's interfaces are left out.", "known_error": "It usually reads low, and it failed its check on films. For about 55 bulk oxide glasses at room temperature, it gave a median 0.8 of the measured value, and 0.65 to 1.1 for eight in ten. About a quarter of those were measured as diffusivities, which we multiplied by our own heat capacities. For 19 oxide and nitride films the median was 0.8 too, but that range was 0.5 to 1.6, and it predicted the changes between one laboratory's films no better than assuming none. In–Zn and In–Ga–Zn oxides read 0.45 to 0.75, and no oxide of Hf or Zr could be checked. Other temperatures are nearly unchecked, and the cold values can be much lower still, as Si₃N₄'s was at 100 K.", "at_300_k_w_per_m_k": 0.707, "along_x_y_and_z_at_300_k_w_per_m_k": [0.728, 0.671, 0.721], "by_temperature_w_per_m_k": {"100 K": 0.356, "150 K": 0.493, "200 K": 0.591, "250 K": 0.659, "300 K": 0.707, "400 K": 0.765, "500 K": 0.796, "600 K": 0.815}}, "dielectric_response": {"method": "Perturbation theory in r²SCAN+rVV10 by our DFT code, on a shifted 2×2×2 mesh, with the ions' part from the harmonic modes at Γ. One soft mode can dominate that part in a cell.", "known_error": "These weren't themselves checked against measurements. In 356 oxide cells both constants were a median 2% above those of a method in VASP, whose static constant erred by about 25% against measured oxides. That one was 1.6 to 1.8 times too high for five of nine films with much La or Zr, and only 0.4 to 0.6 of the four highest measured constants, those of Nb₂O₅, SrTa₂O₆, LaLuO₃ and a bismuth borate.", "electronic_dielectric_constant": 4.06, "static_dielectric_constant": 21.2, "mean_born_charges_e": {"Ba": 2.79, "O": -2.49, "Zr": 4.89}}, "run_times": ["r²SCAN+rVV10 relaxation, perturbation theory with a field and Allen–Feldman sums in our DFT code (99 atoms): 593 s on 16 vCPUs (AMD EPYC)."]}